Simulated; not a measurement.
{"formula": "AgTe2Se3", "space_group": "Immm", "property": "Bader charges", "method": {"name": "r²SCAN+rVV10, with Bader's analysis of the density", "program": "our DFT code", "known_error": "In our tests on over 100 crystals, our DFT code's and VASP's mean charges of an element differed by 0.01 e in the median, and by about 0.3 e at most, in perchlorates, where our DFT code's match a calculation with all the electrons."}, "notes": ["Sites are numbered by element in the order of the structure's list, and are given only where an element's atoms differ by 0.05 e or more.", "A Bader charge is not an oxidation state: in a salt it's usually smaller, and in an alloy it also counts how the atoms share the space.", "Our own script averages the atoms' charges, and gives any maximum of the density on a bond between two like atoms of a non-metal or metalloid to those atoms.", "Electrons between the atoms, as in an electride, count as an atom's unless the density has a maximum there.", "The values leave out spin–orbit coupling."], "caution": "The crystal's structure or ground state is in some doubt; see the notes after the results.", "structure": {"cell": {"a": 3.991, "b": 5.663, "c": 13.179}, "sites": [["Ag", "2a", 0, 0, 0], ["Te", "4i", 0, 0, 0.3435], ["Se", "2d", 0.5, 0, 0.5], ["Se", "4j", 0.5, 0, 0.1396]], "relaxed_in": "r²SCAN+rVV10", "starting_structure": "a calculated one from the Alexandria database"}, "values": {"mean_charges_e": {"Ag": 0.39, "Te": 0.32, "Se": -0.34}, "charges_of_unlike_sites_e": {"Se1": -0.24, "Se2": -0.4}, "mean_basin_volumes_Å3": {"Ag": 18.1, "Te": 28.7, "Se": 24.5}}, "ground_state": {"method": "r²SCAN+rVV10", "program": "our DFT code", "energy_above_hull_meV_per_atom": 71, "magnetic_order": "none"}, "notes_on_the_results": {"notes": ["The remaining notes are on the crystal's structure and ground state.", "Another structure of this formula, one from Alexandria in space group I4/mmm, lies 27 meV per atom below the crystal."]}, "run_times": {"this_property": ["Our DFT code, r²SCAN+rVV10 single point with Bader charges (6 atoms, 576 k-points): 41 s on 4 vCPUs (Intel Xeon)."]}}